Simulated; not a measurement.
{"formula": "PbNiCo3O8", "space_group": "C2/m", "property": "altermagnetism and spin splitting", "method": {"name": "r²SCAN+U (U = 2.4 eV on Ni and 2.3 eV on Co)", "program": "dft", "known_error": "Its classing of a given order agreed with a second analysis for all 137 antiferromagnets in our tests, so it is as sure as the calculated order and structure."}, "notes": ["The values leave out spin–orbit coupling.", "The remaining notes are on the crystal's structure and ground state.", "In our tests on oxides, the gap in r²SCAN with a U missed measured ones by 0.5 eV on average, and was about as often too wide as too narrow.", "r²SCAN+U can choose the wrong magnetic order, or give one to a crystal that really has none.", "With a U, an order of the d orbitals can distort a crystal far more than it really does."], "caution": "The crystal's structure or ground state is in some doubt; see the notes after the results.", "values": {"is_altermagnet": false, "largest_spin_moment_within_a_sphere_μB": 1.62}, "structure": {"cell": {"a": 9.795, "b": 5.735, "c": 6.265, "beta": 122.1}, "sites": [["Pb", "2a", 0, 0, 0], ["Ni", "2d", 0, 0.5, 0.5], ["Co", "2c", 0, 0, 0.5], ["Co", "4f", 0.25, 0.25, 0.5], ["O", "4i", 0.2228, 0, 0.6756], ["O", "4i", 0.2568, 0, 0.3063], ["O", "8j", 0.0211, 0.2343, 0.3062]], "relaxed_in": "r²SCAN+U (U = 2.4 eV on Ni and 2.3 eV on Co)", "starting_structure": "a calculated one, made by putting other elements into a structure from the Materials Project or the Crystallography Open Database and relaxing it with the learned potential PET-OMat"}, "ground_state": {"method": "r²SCAN+U", "program": "dft", "energy_above_hull_meV_per_atom": 78, "magnetic_order": "antiferromagnetic"}, "notes_on_the_results": {"notes": ["In the calculated order, spins are opposed in half of the Co1–Ni pairs at 2.87 Å. An element's sites are numbered as they come in the structure. The real crystal's pattern can be another.", "It isn't an altermagnet, since a translation takes one spin's atoms to the other's, which makes the two spins' bands the same at every k-point. None of the orders that were searched is one.", "The remaining notes are on the crystal's structure and ground state.", "The crystal's relaxation began in space group R-3m with 13 atoms in the primitive cell, and didn't keep that symmetry.", "The ground state's band edges weren't searched for again with spin–orbit coupling, so its gap with that may be too wide."]}}